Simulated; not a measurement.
{"formula": "Ba2AuZn6Ga", "space_group": "C2/m", "property": "orbital make-up of the electronic states", "method": {"name": "r²SCAN, with Löwdin's projections of the states", "program": "our DFT code", "known_error": "In our tests on 61 crystals, our DFT code and VASP agreed within 0.05 eV on a centre and 1 point on a share nine times in ten, but another choice of orbitals often changes a share by 10 to 60% of itself, and typically moves a centre by 0.1 eV, or by 0.3 for an early metal's d and 0.7 for a metal's p."}, "notes": ["Our DFT code projects the states on free atoms' orbitals, made orthogonal by Löwdin's method, and our own script averages over energy, so counts and shares are approximate.", "A shell's centre is the mean energy of the middle 80% of its filled states, over all its element's atoms, and its marks are the means around their 10% and 90% points. Its count includes its share of the bonds, so a formally empty shell has one too.", "In our tests against measurement (in arXiv:1505.05245 and arXiv:2007.11150), r²SCAN put the d states of Zn and Cd 1.6 to 3.2 eV too high.", "Energies are from the Fermi level, and states are counted down to −12 eV, or −17 for Ba 5p, Zn 3d, Ga 4s and Ga 4p. A shell may have gaps between its marks, so its centre is a mean and needn't be a level. Weight in a distant band can pull a mark far out, and the centre too.", "Densities of states are of both spins, and are converged to about 5%, except beside narrow peaks and in dips. Those at the Fermi level are averaged over about 0.1 eV, so beside a steep edge they take in its tail.", "The empty d shell of Ba is projected on for the shares, and not for the counts.", "The d shell of Ba is wide enough to take in part of the neighbours' states, so its weight at the Fermi level can be too high.", "These states are calculated without spin–orbit coupling, which would split Au 5d and Ba 5p."], "caution": "Some of these results are doubtful; see the notes after them.", "structure": {"cell": {"a": 12.32, "b": 6.211, "c": 7.595, "beta": 128.37}, "sites": [["Ba", "4i", 0.2322, 0, 0.8278], ["Au", "2a", 0, 0, 0], ["Zn", "4i", 0.248, 0, 0.3647], ["Zn", "8j", 0.0654, 0.2774, 0.295], ["Ga", "2d", 0, 0.5, 0.5]], "relaxed_in": "r²SCAN", "starting_structure": "a calculated one from the Alexandria database"}, "values": {"filled_shells": {"Ba 5p": {"electrons_per_atom": 6.0, "centre_eV": -14.11, "lower_mark_eV": -14.4, "upper_mark_eV": -13.9}, "Au 5d": {"electrons_per_atom": 9.8, "centre_eV": -5.03, "lower_mark_eV": -6.8, "upper_mark_eV": -4.4}, "Zn 3d": {"electrons_per_atom": 10.0, "centre_eV": -7.56, "lower_mark_eV": -8.1, "upper_mark_eV": -7.1}, "Ga 4s": {"electrons_per_atom": 1.6, "centre_eV": -6.47, "lower_mark_eV": -9.1, "upper_mark_eV": -2.0}, "Ga 4p": {"electrons_per_atom": 3.7, "centre_eV": -2.66, "lower_mark_eV": -6.8, "upper_mark_eV": -0.5}}, "states_at_the_fermi_level_per_eV_per_atom": 0.4, "mean_states_per_eV_per_atom_in_ranges_from_the_fermi_level": {"−1.5 to 0 eV": 0.39, "−0.3 to 0 eV": 0.49, "0 to 0.3 eV": 0.31, "0 to 1.5 eV": 0.4}, "shares_at_the_fermi_level_percent": {"Ba 5d": 35, "Ga 4p": 11, "Au 5d": 2, "Zn 3d": 1, "Ga 4s": 1, "the rest": 51}, "states_at_the_fermi_level_per_eV_per_atom_of_its_element": {"Ba 5d": 0.69, "Au 5d": 0.065, "Zn 3d": 0.007, "Ga 4s": 0.025, "Ga 4p": 0.44}}, "ground_state": {"method": "r²SCAN", "program": "our DFT code", "energy_above_hull_meV_per_atom": 99, "magnetic_order": "none"}, "notes_on_the_results": {"notes": ["Within 1.5 eV of the Fermi level the density of states, per eV and atom and averaged over about 0.1 eV, is highest (0.57) at +1.30 eV. Within 1.5 eV of the Fermi level it is lowest (0.25) at +0.30 eV.", "The rest of the states lies in shells that aren't named, such as most elements' outer s, or in no orbital, as between the atoms. At the Fermi level it is so large that the named shells are a poor description. Most metals' empty p shells aren't projected on, so their neighbours' counts and shares take in part of that weight."]}, "run_times": {"this_property": ["Our DFT code, r²SCAN single point with density of states, 2 runs (10 atoms, 7×7×7 k-mesh, 13×13×13 k-mesh for the density of states): 96 s to 2.4 min each on 16 vCPUs (Intel Xeon).", "Of these, the runs added for the analysis of the shells (methods run: r²SCAN) used 39 vCPU-minutes.", "Of these, the runs added for the analysis of the Fermi level (methods run: r²SCAN) used 26 vCPU-minutes.", "A calculation may also rest on runs that weren't added for it."]}}